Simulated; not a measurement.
{"formula": "ScC", "space_group": "Pnma", "property": "surface energy and work function", "of": {"face": "(1 0 0)", "termination": "Sc, with Sc at 0.25 Å and 4 C at 1.11 Å beneath it as cut"}, "method": {"name": "r²SCAN on a slab", "program": "dft", "known_error": "In our r²SCAN tests, work functions were 0.2 eV too low on average and up to 0.7 (37 faces of 16 crystals), and five elements' mean surface energies within 21% of measurement; compounds' are untested."}, "notes": ["The surface stress is rough: in our test on one face of a metal, it went from 0.8 to 1.9 N/m with the mesh and the thickness.", "The cut breaks 48.3 Sc–Sc (3.03 to 3.67 Å) and 24.1 Sc–C (2.29 to 2.46 Å) bonds per nm², for the two new faces together.", "The slab is bare and stoichiometric. A learned potential (PET-OMat) chose its cut and starting positions, from which r²SCAN relaxed it. A reconstruction may have been missed, and no other thickness was tried."], "caution": "Some of these results are doubtful; see the notes after them.", "values": {"surface_energy_J_per_m2": 2.03, "work_function_eV": 2.42, "tensile_surface_stress_averaged_over_directions_N_per_m": 2.3, "outer_atoms_move_out_from_slab_middle_A": {"Sc": -0.23}}, "structure": {"cell": {"a": 6.002, "b": 4.715, "c": 7.026}, "sites": [["Sc", "4c", 0.0654, 0.25, 0.1437], ["Sc", "4c", 0.1074, 0.25, 0.5991], ["C", "8d", 0.2492, 0.0833, 0.8793]], "relaxed_in": "r²SCAN", "starting_structure": "a calculated one from the Alexandria database", "slab": {"atoms": 32, "thickness_A": 12.0, "surface_cell": {"a": 4.71, "b": 7.03, "gamma": 90.0}}}, "ground_state": {"method": "r²SCAN", "program": "dft", "energy_above_hull_meV_per_atom": 8, "magnetic_order": "none"}, "notes_on_the_results": {"notes": ["Those differ slightly, which adds to the error of any difference between the runs, and can by itself fail a check."]}, "run_times": {"this_property": ["The learned potential PET-OMat, first guess at the structure, which DFT may not use (16 atoms): 11 s on 4 vCPUs (AMD EPYC).", "The learned potential PET-OMat, screening and relaxations of candidate slabs, 3 runs (at most 112 atoms): from 81 s (1 face) to 5.8 min (14 faces) on 16 vCPUs (AMD EPYC), summing to 8.6 min.", "r²SCAN relaxation in a fixed cell, 3 runs (cell with vacuum): from 26 s (32 atoms, 48 k-points, 5 steps) to 1.8 min (80 atoms, 24 k-points, 6 steps) on 16 vCPUs (AMD EPYC), summing to 2.7 min.", "r²SCAN single point (80 atoms, 40 k-points, cell with vacuum): 5 s on one H100 GPU.", "r²SCAN single point, 3 runs: from 38 s (16 atoms, 1,080 k-points) to 93 s (16 atoms, 1,040 k-points) on 4 vCPUs, summing to 3.6 min.", "r²SCAN single point (16 atoms, 1,056 k-points): 18 s on 16 vCPUs (AMD EPYC).", "r²SCAN single point (32 atoms, 96 k-points, cell with vacuum): 38 s on 16 vCPUs (AMD EPYC).", "Together these used 3.5 vCPU-hours and 5 s of an H100.", "These runs were for 3 cuts of its faces together."]}}